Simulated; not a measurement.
{"formula": "Li2PtH2", "space_group": "Immm", "property": "plasma frequency and Fermi velocity", "method": {"name": "r²SCAN", "program": "The DFT code and BoltzTraP2 26.3.1", "known_error": "In our tests on 28 metals, its plasma frequencies missed the measured ones by 13% in the median and were mostly too high, most of all in the magnets Fe and FeSn, at 1.7 and 2.6 times the measured."}, "notes": ["BoltzTraP2 interpolated the bands from 4911 irreducible k-points. The sums over the Fermi surface are at 300 K, without spin–orbit coupling. The plasma frequency is Drude's, unscreened. All electrons are taken to have one mean free path λ, which isn't calculated. Correlations that make electrons heavier are left out."], "structure": {"cell": {"a": 3.02, "b": 3.241, "c": 10.052}, "sites": [["Li", "4i", 0, 0, 0.3619], ["Pt", "2a", 0, 0, 0], ["H", "4i", 0, 0, 0.1641]], "relaxed_in": "r²SCAN", "starting_structure": "a calculated one from the Materials Project"}, "values": {"plasma_frequency_eV": 4.44, "rms_fermi_velocity_1e5_m_per_s": 10.8, "resistivity_times_mean_free_path_1e-16_ohm_m2": 27.9, "lowest_plasma_frequency_eV": 1.02, "highest_plasma_frequency_eV": 5.93, "resistivity_times_mean_free_path_along_best_axis_1e-16_ohm_m2": 16.1, "resistivity_times_mean_free_path_along_worst_axis_1e-16_ohm_m2": 492}, "ground_state": {"method": "r²SCAN", "program": "dft", "energy_above_hull_meV_per_atom": 0, "magnetic_order": "none"}, "notes_on_the_results": {"notes": ["The plasma frequency is 5.93 eV along a, 4.78 along b and 1.02 along c, with a root mean square of 4.44. On their own k-mesh, these sums have 0.063 states per eV and atom at the Fermi level.", "The resistivity times λ is 16.1 × 10⁻¹⁶ Ω m² along a, 23.1 along b and 492 along c, with a harmonic mean of 27.9."]}, "run_times": {"this_property": ["r²SCAN single point with band energies, 5 runs (5 atoms, 972 k-points): from 9 s (bands at 320 k-points) to 15 s (bands at 674 k-points) on 4 vCPUs (AMD EPYC), summing to 62 s.", "r²SCAN single point with band energies, 3 runs (5 atoms, 972 k-points): from 8 s (bands at 1,734 k-points) to 11 s (bands at 2,455 k-points) on 16 vCPUs (AMD EPYC), summing to 28 s.", "BoltzTraP2, band interpolation and Boltzmann transport, 3 runs (5 atoms, 2 bands): from 5 s (278 irreducible k-points) to 15 s (1,734 irreducible k-points) on 4 vCPUs (Intel Xeon), summing to 26 s.", "BoltzTraP2, band interpolation and Boltzmann transport (5 atoms, 2 bands, 4,911 irreducible k-points): 92 s on 32 vCPUs (AMD EPYC).", "Together these used 62 vCPU-minutes."]}}